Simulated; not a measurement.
{"material": "amorphous Si₅₃Al₄₇ oxynitride with 42% N", "family": "silicate glasses and oxynitrides", "design": {"base": "Si", "second": "Al", "second_percent": 47, "third": null, "third_percent": 0, "fourth": null, "fourth_percent": 0, "nitrogen": 42}, "nominal_atomic_percent": {"Al": 19.12, "N": 24.92, "O": 34.41, "Si": 21.56}, "method": "One cell of this glass, which learned potentials quenched from the melt and DFT then relaxed. One cell's values scatter about the glass's. Springs kept the hot anions from pairing. So fast a quench leaves more disorder than a real glass has, and the composition may really crystallise or unmix. VASP then calculated the cells in r²SCAN+rVV10 at one k-point, without spin. A cell counts as relaxed if no force is over 0.15 eV/Å. A learned potential proposes how the ions follow a strain or a field, and directions in which it slides are pinned. That can leave one cell's modulus a fifth too high. The moduli are Voigt's averages, an upper bound. Neighbours are counted within 1.32 times the cation's usual distance to its three nearest anions, and their means are over the cations. The mean bond length averages each kind of bond's median. The formation energy is from the elements' crystals and molecules, whose runs had their own cutoff and k-meshes, with no correction. The electrons' responses are plain r²SCAN's. The spectrum is of independent electrons on a finer mesh, with the empty bands raised by HSE06's shift. Tauc's line is fitted where α is 30,000 to 200,000 per cm, and no gap is given where it ends well below the cells' lowest transitions. The index is at 633 nm, from ε∞ in a finite field, with that spectrum's dispersion.", "check_against_measurements": {"summary": "Against measurements on dense films and bulk glasses of oxides and oxynitrides, this method's mean error, and its root-mean-square error in a change, were: density 1% low and 5% (45 cases); Young's modulus 18% low and 21% (29 cases); index 1% high and 3% (34 cases); dielectric constant κ 3% low and 37% (76 cases); Tauc gap 13% low and 23% (31 cases, and 1 with no value). Over amorphous materials of all sorts, they were 1% high and 2% for 50 bond lengths, and 1% high and 13% for 53 coordination numbers. No formation energy or thermal conductivity was compared.", "properties": {"density": {"bar": "met", "least_change_taken_as_resolved": "12%"}, "Young's modulus": {"bar": "missed, with an error in a change of 21% (23% among films), against a bar of 11% and 64% for predicting no change", "least_change_taken_as_resolved": "26%"}, "refractive index": {"bar": "missed, with an error in a change of 4.1% among films, against a bar of 3.5% and 19% for predicting no change", "least_change_taken_as_resolved": "7%"}, "dielectric constant κ": {"bar": "missed, with an error in a change of 37% (45% among films), against a bar of 15% and 90% for predicting no change", "least_change_taken_as_resolved": "45%"}, "Tauc gap": {"bar": "missed, with an error in a change of 23%, against a bar of 9% and 39% for predicting no change", "least_change_taken_as_resolved": "26%"}, "mean bond length": {"bar": "missed, with an error in a change of 2.7% among films, against a bar of 2% and 22% for predicting no change", "least_change_taken_as_resolved": "4%"}, "mean coordination number": {"bar": "missed, with an error in a change of 13% (15% among films), against a bar of 10% and 69% for predicting no change", "least_change_taken_as_resolved": "17%"}}}, "atoms_in_the_cell": {"Al": 19, "N": 25, "O": 35, "Si": 22}, "density_g_per_cm3": 3.002, "youngs_modulus_gpa": 181.702, "mean_coordination": 4.171, "mean_bond_length_angstrom": 1.765, "formation_energy_ev_per_atom": -2.226, "bulk_modulus_gpa": 124.088, "shear_modulus_gpa": 72.336, "failures": [], "structure_from_the_learned_potential": {"cubic_cell_side_angstrom": 10.415, "positions_angstrom": {"Al": [[1.563, 0.612, 2.492], [4.884, 8.534, 7.778], [9.598, 0.513, 10.207], [9.778, 7.77, 7.944], [3.958, 6.644, 4.961], [5.011, 4.344, 2.02], [8.882, 2.82, 8.338], [5.687, 7.147, 0.634], [0.714, 3.878, 6.479], [9.055, 6.577, 10.414], [7.178, 9.766, 1.643], [3.048, 6.662, 2.312], [6.915, 9.814, 5.647], [10.252, 3.695, 1.231], [1.55, 4.557, 3.933], [7.597, 2.564, 5.42], [5.674, 2.662, 9.606], [9.513, 0.344, 6.962], [7.615, 4.221, 0.344]], "N": [[5.625, 5.811, 5.181], [1.11, 2.912, 4.836], [10.241, 2.018, 9.333], [1.845, 3.39, 7.82], [6.473, 1.062, 2.254], [3.432, 8.127, 3.63], [5.302, 7.126, 9.06], [8.062, 4.506, 5.2], [3.922, 7.354, 6.75], [7.103, 5.432, 7.558], [8.609, 2.023, 3.927], [9.45, 6.777, 6.494], [1.947, 0.251, 4.318], [4.436, 4.715, 7.691], [3.99, 2.814, 2.143], [2.316, 0.656, 8.846], [2.736, 5.761, 9.1], [8.166, 7.714, 8.788], [0.735, 1.268, 6.757], [9.436, 7.635, 1.393], [7.195, 6.076, 0.113], [0.47, 9.626, 0.072], [1.791, 7.202, 1.047], [4.958, 1.746, 8.144], [3.017, 5.499, 3.705]], "O": [[5.703, 9.125, 4.569], [8.546, 0.045, 8.739], [4.14, 0.051, 2.599], [6.222, 1.061, 5.65], [9.588, 4.24, 7.379], [7.512, 6.47, 3.191], [4.396, 9.602, 8.989], [7.437, 3.076, 9.291], [8.005, 9.037, 3.055], [1.284, 8.065, 5.263], [10.378, 4.215, 3.032], [1.571, 3.861, 1.009], [6.84, 9.33, 10.342], [8.487, 1.935, 6.856], [0.154, 6.83, 9.295], [3.51, 3.216, 9.903], [5.877, 3.781, 0.544], [2.306, 1.244, 1.051], [1.076, 9.215, 2.634], [0.255, 9.312, 7.838], [9.908, 7.081, 3.844], [0.909, 5.391, 5.445], [8.662, 0.519, 1.297], [6.334, 4.198, 3.122], [8.608, 9.735, 5.92], [9.398, 4.816, 0.152], [3.511, 1.78, 5.865], [6.466, 9.293, 7.447], [0.299, 1.835, 2.438], [4.539, 6.054, 1.479], [5.914, 3.269, 6.129], [2.274, 8.248, 9.029], [5.648, 8.484, 1.918], [8.481, 3.055, 1.463], [4.856, 1.192, 0.141]], "Si": [[4.815, 9.094, 3.232], [5.027, 1.877, 6.472], [1.406, 9.607, 9.057], [4.017, 0.697, 9.121], [4.015, 6.341, 8.109], [1.905, 1.449, 5.502], [8.541, 5.329, 6.597], [4.866, 1.346, 1.877], [1.209, 1.868, 8.301], [1.97, 8.995, 4.116], [3.067, 4.16, 8.622], [8.015, 1.726, 2.326], [8.667, 7.583, 2.911], [1.745, 6.896, 9.797], [6.911, 6.498, 8.873], [6.914, 5.289, 4.152], [0.535, 8.385, 1.262], [2.761, 2.792, 0.961], [0.159, 6.874, 5.271], [5.74, 4.865, 6.592], [10.165, 2.679, 3.727], [7.445, 9.262, 8.853]]}}, "structure_relaxed_by_dft": {"cubic_cell_side_angstrom": 10.412, "positions_angstrom": {"Al": [[1.538, 0.61, 2.475], [4.883, 8.533, 7.774], [9.605, 0.513, 10.207], [9.781, 7.77, 7.949], [3.956, 6.646, 4.968], [5.021, 4.333, 2.0], [8.889, 2.815, 8.33], [5.67, 7.134, 0.637], [0.717, 3.907, 6.482], [9.035, 6.585, 10.408], [7.177, 9.764, 1.638], [3.04, 6.652, 2.32], [6.917, 9.799, 5.642], [10.245, 3.72, 1.252], [1.542, 4.572, 3.939], [7.595, 2.56, 5.424], [5.698, 2.645, 9.603], [9.516, 0.337, 6.959], [7.617, 4.22, 0.338]], "N": [[5.62, 5.804, 5.168], [1.106, 2.923, 4.846], [10.246, 2.001, 9.308], [1.854, 3.376, 7.796], [6.472, 1.062, 2.252], [3.422, 8.127, 3.631], [5.285, 7.121, 9.066], [8.056, 4.508, 5.199], [3.918, 7.362, 6.749], [7.098, 5.435, 7.555], [8.602, 2.026, 3.931], [9.438, 6.785, 6.495], [1.942, 0.264, 4.297], [4.43, 4.722, 7.674], [3.986, 2.817, 2.144], [2.325, 0.647, 8.835], [2.722, 5.746, 9.089], [8.168, 7.7, 8.802], [0.743, 1.236, 6.744], [9.424, 7.647, 1.392], [7.182, 6.074, 0.121], [0.487, 9.627, 0.08], [1.784, 7.19, 1.057], [4.96, 1.758, 8.14], [3.009, 5.513, 3.728]], "O": [[5.694, 9.122, 4.572], [8.552, 0.034, 8.738], [4.142, 0.045, 2.584], [6.227, 1.048, 5.655], [9.586, 4.241, 7.382], [7.513, 6.476, 3.195], [4.415, 9.608, 8.984], [7.448, 3.075, 9.282], [8.0, 9.047, 3.063], [1.274, 8.086, 5.27], [10.367, 4.231, 3.044], [1.567, 3.867, 1.022], [6.836, 9.327, 10.342], [8.493, 1.93, 6.851], [0.151, 6.833, 9.3], [3.495, 3.206, 9.899], [5.881, 3.775, 0.53], [2.301, 1.24, 1.047], [1.067, 9.208, 2.637], [0.261, 9.305, 7.85], [9.912, 7.087, 3.838], [0.901, 5.404, 5.453], [8.657, 0.522, 1.29], [6.347, 4.199, 3.101], [8.613, 9.723, 5.915], [9.391, 4.826, 0.156], [3.517, 1.77, 5.854], [6.478, 9.268, 7.441], [0.294, 1.854, 2.438], [4.526, 6.036, 1.48], [5.919, 3.263, 6.119], [2.287, 8.233, 9.04], [5.646, 8.471, 1.919], [8.483, 3.057, 1.459], [4.863, 1.197, 0.139]], "Si": [[4.806, 9.087, 3.229], [5.03, 1.873, 6.466], [1.422, 9.596, 9.06], [4.022, 0.704, 9.116], [3.999, 6.344, 8.106], [1.903, 1.448, 5.495], [8.539, 5.331, 6.593], [4.864, 1.351, 1.876], [1.214, 1.855, 8.28], [1.967, 9.003, 4.114], [3.07, 4.146, 8.612], [8.014, 1.727, 2.329], [8.664, 7.591, 2.911], [1.744, 6.879, 9.803], [6.897, 6.492, 8.877], [6.913, 5.286, 4.146], [0.533, 8.382, 1.263], [2.756, 2.792, 0.964], [0.153, 6.891, 5.275], [5.741, 4.863, 6.582], [10.156, 2.688, 3.739], [7.449, 9.252, 8.855]]}}, "run_times": ["melt and quench on the learned potential PET-MAD-S 1.6 (with VASP's single points, to correct its pressure), 6 runs (101 to 103 atoms): 5,475 to 7,257 s each on 4 vCPUs (AMD EPYC).", "r²SCAN+rVV10 relaxation in VASP, 6 runs (101 to 103 atoms): 168 to 335 s each on 16 vCPUs (AMD EPYC, Intel Xeon).", "r²SCAN response to a field in VASP, 4 runs (101 to 103 atoms): 569 to 1,270 s each on 16 vCPUs (AMD EPYC, Intel Xeon).", "r²SCAN+rVV10 force constants in VASP, 4 runs (101 to 103 atoms): 338 to 542 s each on 16 vCPUs (AMD EPYC).", "r²SCAN+rVV10 elastic constants in VASP, 6 runs (101 to 103 atoms): 582 to 797 s each on 16 vCPUs (AMD EPYC, Intel Xeon).", "HSE06 levels in VASP, 4 runs (101 to 103 atoms): 89 to 155 s each on 16 vCPUs (AMD EPYC).", "r²SCAN optical spectrum in VASP, 4 runs (101 to 103 atoms): 279 to 643 s each on 16 vCPUs (AMD EPYC, Intel Xeon)."]}